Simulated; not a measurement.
{"formula": "TeI4", "space_group": "I4_1/amd", "property": "the band gap in LAK, TASK, mTASK or HLE17, semilocal stand-ins for a hybrid", "method": {"name": "a meta-GGA made for gaps, starting from the crystal as relaxed in r²SCAN+rVV10", "program": "VASP 6.6.1", "settings": {"functional": "mTASK"}, "run_in": "mTASK", "in_general": "Each meta-GGA is self-consistent on the ground state's structure and magnetic order, without spin–orbit coupling. Against measured gaps, our mean signed errors for s–p semiconductors and for insulators over 4.5 eV were: TASK +0.1 and −0.5 eV, mTASK +0.4 and +0.5, LAK −0.2 and −2.4, HLE17 −0.3 and −1.7, and r²SCAN −0.6 and −2.5. All were low for oxides with empty d shells, and TASK averaged −0.7 in oxides and fluorides. VASP gives the levels, and our own scripts find the band edges. Any check in GPAW calls Libxc through a wrapper of our own for LAK and HLE17, and makes some of its PAW files afresh."}, "structure": {"origin_choice": 2, "cell": {"a": 16.895, "c": 11.79}, "sites": [["Te", "16h", 0, 0.1106, 0.229], ["I", "16h", 0, 0.12, 0.5051], ["I", "16h", 0, 0.1261, -0.005], ["I", "32i", 0.1237, 0.0015, 0.2399]], "relaxed_in": "r²SCAN+rVV10", "starting_structure": "a calculated one from the Materials Project"}, "values": {"band_gap_in_mTASK_in_eV": 2.28, "excess_of_the_least_direct_gap_over_the_band_gap_in_mTASK_in_eV": 0}, "notes_on_the_results": {"notes": ["Band gap in mTASK, by VASP, on the structure that r²SCAN+rVV10 gave: 2.28 eV, direct, at a point near k = (0, 0, 0.47). Here k is in the reciprocal axes of the conventional cell.", "Band gap in r²SCAN+rVV10 itself, by our DFT code in the ground state: 1.75 eV, indirect, from the zone-boundary point k = (0.5, 0, 0.5) to a point near k = (0, 0, 0.53)."]}, "run_times": {"this_calculation": ["VASP, mTASK ground state and band-edge search (40 atoms, 2×2×2 k-mesh): 63 min on 16 vCPUs (Intel Xeon)."]}}